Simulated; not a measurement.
{"material": "amorphous Hf₇₃Ti₂₇ oxide", "family": "amorphous high-κ oxides", "design": {"base": "Hf", "second": "Ti", "second_percent": 27, "third": null, "third_percent": 0, "fourth": null, "fourth_percent": 0, "nitrogen": 0}, "nominal_atomic_percent": {"Hf": 24.33, "O": 66.67, "Ti": 9.0}, "method": "One cell of this glass, which learned potentials quenched from the melt and DFT then relaxed. One cell's values scatter about the glass's. Springs kept the hot anions from pairing. So fast a quench leaves more disorder than a real glass has, and the composition may really crystallise or unmix. VASP then calculated the cells in r²SCAN+rVV10 at one k-point, without spin. A cell counts as relaxed if no force is over 0.15 eV/Å. A learned potential proposes how the ions follow a strain or a field, and directions in which it slides are pinned. That can leave one cell's modulus a fifth too high. The moduli are Voigt's averages, an upper bound. Neighbours are counted within 1.32 times the cation's usual distance to its three nearest anions, and their means are over the cations. The mean bond length averages each kind of bond's median. The formation energy is from the elements' crystals and molecules, whose runs had their own cutoff and k-meshes, with no correction. The electrons' responses are plain r²SCAN's. The spectrum is of independent electrons on a finer mesh, with the empty bands raised by HSE06's shift. Tauc's line is fitted where α is 30,000 to 200,000 per cm, and no gap is given where it ends well below the cells' lowest transitions. The index is at 633 nm, from ε∞ in a finite field, with that spectrum's dispersion.", "check_against_measurements": {"summary": "Against measurements on dense films and bulk glasses of oxides and oxynitrides, this method's mean error, and its root-mean-square error in a change, were: density 1% low and 5% (45 cases); Young's modulus 18% low and 21% (29 cases); index 1% high and 3% (34 cases); dielectric constant κ 3% low and 37% (76 cases); Tauc gap 13% low and 23% (31 cases, and 1 with no value). Over amorphous materials of all sorts, they were 1% high and 2% for 50 bond lengths, and 1% high and 13% for 53 coordination numbers. No formation energy or thermal conductivity was compared.", "properties": {"density": {"bar": "met", "least_change_taken_as_resolved": "12%"}, "Young's modulus": {"bar": "missed, with an error in a change of 21% (23% among films), against a bar of 11% and 64% for predicting no change", "least_change_taken_as_resolved": "26%"}, "refractive index": {"bar": "missed, with an error in a change of 4.1% among films, against a bar of 3.5% and 19% for predicting no change", "least_change_taken_as_resolved": "7%"}, "dielectric constant κ": {"bar": "missed, with an error in a change of 37% (45% among films), against a bar of 15% and 90% for predicting no change", "least_change_taken_as_resolved": "57%"}, "Tauc gap": {"bar": "missed, with an error in a change of 23%, against a bar of 9% and 39% for predicting no change", "least_change_taken_as_resolved": "26%"}, "mean bond length": {"bar": "missed, with an error in a change of 2.7% among films, against a bar of 2% and 22% for predicting no change", "least_change_taken_as_resolved": "4%"}, "mean coordination number": {"bar": "missed, with an error in a change of 13% (15% among films), against a bar of 10% and 69% for predicting no change", "least_change_taken_as_resolved": "17%"}}}, "atoms_in_the_cell": {"Hf": 24, "O": 66, "Ti": 9}, "density_g_per_cm3": 8.244, "youngs_modulus_gpa": 135.069, "mean_coordination": 6.424, "mean_bond_length_angstrom": 2.076, "formation_energy_ev_per_atom": -3.597, "static_dielectric_constant": 21.113, "refractive_index": 2.205, "tauc_gap_ev": 4.061, "bulk_modulus_gpa": 151.598, "shear_modulus_gpa": 49.97, "electronic_dielectric_constant": 4.673, "hse06_gap_between_levels_at_gamma_ev": 4.046, "failures": [], "structure_from_the_learned_potential": {"cubic_cell_side_angstrom": 10.538, "positions_angstrom": {"Hf": [[9.169, 4.766, 0.588], [6.945, 5.866, 8.055], [0.799, 2.346, 10.242], [9.69, 3.896, 7.347], [6.536, 0.569, 2.84], [6.218, 2.2, 7.802], [7.437, 9.204, 5.309], [1.712, 8.498, 8.046], [8.406, 1.479, 10.36], [1.22, 7.917, 1.137], [0.738, 0.524, 2.461], [4.422, 1.466, 5.189], [6.859, 3.744, 2.686], [8.72, 5.677, 4.376], [5.437, 3.812, 0.057], [4.77, 7.936, 6.565], [2.113, 6.528, 4.764], [8.658, 1.692, 5.225], [4.004, 0.346, 9.197], [5.753, 6.912, 2.854], [4.049, 9.477, 1.704], [4.752, 4.716, 5.161], [8.324, 8.789, 1.78], [1.065, 2.832, 4.88]], "O": [[5.258, 1.978, 9.612], [7.741, 2.126, 3.452], [2.895, 8.905, 10.473], [2.151, 9.425, 2.393], [8.031, 2.597, 6.977], [3.009, 5.184, 5.857], [8.84, 10.438, 6.202], [2.337, 1.573, 9.028], [1.034, 3.97, 6.681], [3.723, 9.131, 8.042], [6.479, 4.009, 8.758], [2.678, 2.17, 6.017], [10.398, 1.866, 6.654], [5.98, 5.181, 1.579], [8.394, 5.372, 6.586], [5.469, 3.019, 6.1], [9.518, 3.651, 5.062], [10.172, 5.99, 8.23], [9.489, 3.323, 9.476], [4.0, 0.672, 0.791], [2.338, 1.561, 3.597], [4.508, 0.414, 3.277], [5.414, 9.426, 9.999], [1.459, 3.958, 9.129], [10.089, 8.721, 7.712], [10.12, 0.837, 9.245], [4.65, 0.955, 7.309], [6.426, 0.635, 5.02], [5.74, 7.446, 8.684], [6.305, 9.276, 7.029], [9.966, 1.523, 1.13], [3.014, 6.847, 8.441], [5.867, 8.015, 4.763], [1.88, 1.658, 1.24], [3.252, 8.088, 5.359], [2.144, 6.109, 0.319], [1.698, 4.24, 3.588], [1.444, 10.33, 7.288], [3.783, 3.91, 8.239], [7.359, 0.518, 8.797], [3.45, 3.75, 1.196], [8.723, 4.647, 2.568], [6.05, 9.051, 2.293], [0.546, 4.096, 1.04], [6.638, 5.128, 4.191], [5.611, 2.335, 1.766], [8.18, 8.667, 10.238], [1.187, 7.384, 6.496], [0.615, 8.166, 9.746], [0.016, 6.118, 4.934], [4.568, 5.589, 9.97], [10.279, 9.283, 1.828], [10.393, 1.313, 4.081], [7.61, 0.234, 1.132], [7.849, 7.129, 2.823], [8.623, 7.602, 5.321], [4.512, 7.483, 1.237], [9.869, 6.78, 0.786], [4.529, 3.046, 3.845], [1.61, 6.633, 2.686], [7.57, 3.296, 0.624], [5.509, 6.012, 6.6], [8.149, 9.931, 3.527], [4.128, 6.046, 3.691], [8.072, 7.597, 7.994], [8.078, 5.851, 9.831]], "Ti": [[4.306, 7.638, 9.885], [1.983, 4.882, 1.886], [2.846, 5.276, 9.318], [6.911, 9.152, 8.853], [2.407, 2.983, 7.697], [3.605, 2.035, 2.182], [9.874, 7.092, 6.677], [9.417, 7.36, 9.447], [10.266, 0.179, 7.498]]}}, "structure_relaxed_by_dft": {"cubic_cell_side_angstrom": 10.514, "positions_angstrom": {"Hf": [[9.145, 4.771, 0.6], [6.914, 5.852, 8.052], [0.805, 2.349, 10.242], [9.633, 3.866, 7.345], [6.53, 0.576, 2.818], [6.195, 2.177, 7.755], [7.411, 9.176, 5.291], [1.706, 8.471, 8.013], [8.391, 1.486, 10.343], [1.221, 7.912, 1.137], [0.74, 0.516, 2.473], [4.382, 1.459, 5.151], [6.806, 3.732, 2.696], [8.688, 5.642, 4.374], [5.457, 3.794, 0.035], [4.755, 7.919, 6.565], [2.094, 6.515, 4.749], [8.65, 1.67, 5.192], [3.99, 0.353, 9.181], [5.742, 6.89, 2.851], [4.05, 9.467, 1.698], [4.725, 4.71, 5.16], [8.306, 8.776, 1.778], [1.061, 2.847, 4.88]], "O": [[5.248, 1.966, 9.572], [7.72, 2.128, 3.445], [2.894, 8.883, 10.46], [2.155, 9.407, 2.394], [8.006, 2.567, 6.942], [2.966, 5.16, 5.848], [8.832, 10.395, 6.178], [2.323, 1.567, 9.02], [1.011, 3.944, 6.701], [3.712, 9.106, 8.047], [6.495, 3.975, 8.716], [2.675, 2.202, 6.002], [10.371, 1.859, 6.648], [5.96, 5.17, 1.573], [8.346, 5.345, 6.581], [5.433, 3.01, 6.073], [9.495, 3.634, 5.058], [10.142, 5.967, 8.211], [9.479, 3.318, 9.467], [3.965, 0.679, 0.778], [2.381, 1.556, 3.624], [4.502, 0.411, 3.241], [5.393, 9.42, 9.986], [1.483, 3.962, 9.141], [10.064, 8.68, 7.728], [10.103, 0.842, 9.237], [4.613, 0.94, 7.274], [6.395, 0.62, 4.998], [5.732, 7.45, 8.664], [6.293, 9.256, 7.013], [9.944, 1.52, 1.144], [3.011, 6.831, 8.411], [5.84, 7.991, 4.749], [1.871, 1.665, 1.269], [3.228, 8.08, 5.377], [2.18, 6.114, 0.317], [1.716, 4.23, 3.571], [1.43, 10.302, 7.248], [3.793, 3.888, 8.221], [7.354, 0.508, 8.772], [3.454, 3.743, 1.156], [8.682, 4.634, 2.568], [6.052, 9.035, 2.29], [0.546, 4.103, 1.043], [6.603, 5.134, 4.191], [5.604, 2.311, 1.737], [8.166, 8.643, 10.21], [1.161, 7.379, 6.458], [0.63, 8.157, 9.726], [0.017, 6.078, 4.921], [4.606, 5.583, 9.916], [10.255, 9.278, 1.817], [10.395, 1.316, 4.088], [7.599, 0.225, 1.122], [7.832, 7.109, 2.809], [8.592, 7.565, 5.306], [4.516, 7.47, 1.229], [9.865, 6.764, 0.774], [4.557, 3.051, 3.804], [1.589, 6.62, 2.676], [7.55, 3.291, 0.624], [5.481, 5.996, 6.593], [8.151, 9.923, 3.523], [4.092, 6.031, 3.677], [8.053, 7.577, 7.954], [8.05, 5.852, 9.812]], "Ti": [[4.296, 7.626, 9.867], [1.991, 4.889, 1.874], [2.871, 5.258, 9.298], [6.898, 9.133, 8.836], [2.393, 2.971, 7.689], [3.602, 2.045, 2.167], [9.837, 7.064, 6.655], [9.406, 7.354, 9.414], [10.231, 0.178, 7.49]]}}, "run_times": ["melt and quench on the learned potential PET-MAD-S 1.6 (with VASP's single points, to correct its pressure), 6 runs (99 to 102 atoms): 3,686 to 6,830 s each on 4 vCPUs (AMD EPYC, Intel Xeon).", "r²SCAN+rVV10 relaxation in VASP, 6 runs (99 to 102 atoms): 587 to 1,866 s each on 16 vCPUs (AMD EPYC, Intel Xeon).", "r²SCAN response to a field in VASP, 4 runs (99 to 102 atoms): 897 to 2,045 s each on 16 vCPUs (AMD EPYC, Intel Xeon).", "r²SCAN+rVV10 force constants in VASP, 4 runs (99 to 102 atoms): 609 to 1,756 s each on 16 vCPUs (AMD EPYC, Intel Xeon).", "r²SCAN+rVV10 elastic constants in VASP, 6 runs (99 to 102 atoms): 1,024 to 3,568 s each on 16 vCPUs (AMD EPYC, Intel Xeon).", "HSE06 levels in VASP, 4 runs (99 to 102 atoms): 161 to 461 s each on 16 vCPUs (AMD EPYC, Intel Xeon).", "r²SCAN optical spectrum in VASP, 4 runs (99 to 102 atoms): 556 to 1,023 s each on 16 vCPUs (AMD EPYC, Intel Xeon)."]}